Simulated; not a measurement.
{"formula": "C7H5N3OS", "space_group": "P2_1/c", "property": "orbital make-up of the electronic states", "method": {"name": "r²SCAN+rVV10, with Löwdin's projections of the states", "program": "our DFT code", "known_error": "In our tests on 61 crystals, our DFT code and VASP agreed within 0.05 eV on a centre and 1 point on a share nine times in ten, but another choice of orbitals often changes a share by 10 to 60% of itself, and typically moves a centre by 0.1 eV, or by 0.3 for an early metal's d and 0.7 for a metal's p."}, "notes": ["Our DFT code projects the states on free atoms' orbitals, made orthogonal by Löwdin's method, and our own script averages over energy, so counts and shares are approximate.", "A shell's centre is the mean energy of the middle 80% of its filled states, over all its element's atoms, and its marks are the means around their 10% and 90% points. Its count includes its share of the bonds, so a formally empty shell has one too.", "Energies are from the valence-band top, and states are counted down to −12 eV. A shell may have gaps between its marks, so its centre is a mean and needn't be a level. Weight in a distant band can pull a mark far out, and the centre too.", "The shares of the highest filled and the lowest empty state are means over any states that are degenerate with them. Those within 0.3 eV can differ, since a flatter band nearby can outweigh that state.", "The rest of the states lies in shells that aren't named, such as most elements' outer s, or in no orbital, as between the atoms.", "The remaining notes are on the crystal's structure and ground state.", "In a crystal of molecules, the gap in r²SCAN+rVV10 was typically 35 to 45% narrower than by G₀W₀ in our tests."], "caution": "Some of these results are doubtful; see the notes after them.", "structure": {"cell": {"a": 4.982, "b": 18.016, "c": 8.401, "beta": 100.81}, "sites": [["C", "4e", 0.0157, 0.1592, 0.1159], ["C", "4e", 0.2021, 0.5782, 0.8587], ["C", "4e", 0.2899, 0.1602, 0.9412], ["C", "4e", 0.3566, 0.5273, 0.7906], ["C", "4e", 0.3791, 0.6764, 0.7381], ["C", "4e", 0.4602, 0.1291, 0.8368], ["C", "4e", 0.4719, 0.0529, 0.8096], ["H", "4e", 0.0255, 0.7224, 0.8972], ["H", "4e", 0.0636, 0.5604, 0.9368], ["H", "4e", 0.3394, 0.0314, 0.3141], ["H", "4e", 0.348, 0.0144, 0.8637], ["H", "4e", 0.3812, 0.736, 0.7189], ["O", "4e", 0.1587, 0.1139, 0.0299], ["N", "4e", 0.067, 0.2284, 0.0706], ["N", "4e", 0.2128, 0.6514, 0.8329], ["N", "4e", 0.2384, 0.2295, 0.9619], ["S", "4e", 0.1707, 0.6287, 0.255]], "relaxed_in": "r²SCAN+rVV10", "starting_structure": "a measured one from the Crystallography Open Database"}, "values": {"filled_shells": {"C 2p": {"electrons_per_atom": 2.5, "centre_eV": -5.6, "lower_mark_eV": -10.2, "upper_mark_eV": -1.8}, "H 1s": {"electrons_per_atom": 0.6, "centre_eV": -6.63, "lower_mark_eV": -10.6, "upper_mark_eV": -3.7}, "O 2p": {"electrons_per_atom": 4.1, "centre_eV": -6.22, "lower_mark_eV": -10.4, "upper_mark_eV": -3.3}, "N 2p": {"electrons_per_atom": 3.4, "centre_eV": -5.06, "lower_mark_eV": -10.4, "upper_mark_eV": -1.4}, "S 3p": {"electrons_per_atom": 4.3, "centre_eV": -1.37, "lower_mark_eV": -5.0, "upper_mark_eV": -0.1}}, "shares_within_0.3_eV_of_the_valence_band_top_percent": {"S 3p": 57, "N 2p": 23, "C 2p": 16, "O 2p": 3, "the rest": 2}, "shares_within_0.3_eV_of_the_conduction_band_bottom_percent": {"C 2p": 69, "N 2p": 21, "O 2p": 4, "S 3p": 2, "the rest": 4}, "shares_of_the_highest_filled_state_percent": {"S 3p": 54, "N 2p": 29, "C 2p": 14, "O 2p": 2, "the rest": 2}, "shares_of_the_lowest_empty_state_percent": {"C 2p": 68, "N 2p": 24, "O 2p": 3, "S 3p": 1, "the rest": 4}}, "ground_state": {"method": "r²SCAN+rVV10", "program": "our DFT code", "energy_above_hull_meV_per_atom": 277, "magnetic_order": "none"}, "notes_on_the_results": {"notes": ["What a shell has below the lowest energy that is counted, as in the 2s bands of N, O and F, is left out, so its count can be short. That limit may run through a band here, so the marks and centres of C 2p, H 1s, O 2p and N 2p may depend on it.", "The remaining notes are on the crystal's structure and ground state.", "Its volume ends 6% smaller than in the measured structure from which it began. The calculation leaves out thermal and zero-point expansion."]}, "run_times": {"this_property": ["Our DFT code, r²SCAN+rVV10 single point with density of states (68 atoms, 45 k-points, 252-point k-mesh for the density of states): 3.5 min on 16 vCPUs (Intel Xeon)."]}}